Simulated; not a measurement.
{"formula": "BaGa4Se7", "space_group": "Pc", "property": "formation and cohesive energy", "units": {"formation energy": "eV per atom", "cohesive energy": "eV per atom"}, "notes": ["The measured volume is a single paper's, mostly at room temperature, and other papers' can differ from it by 1 or 2%.", "These energies are for 0 K, without zero-point motion, and without spin–orbit coupling unless their method names it.", "The starting structure is a measured one from the Crystallography Open Database, with 24 atoms in the primitive cell.", "A method without structure_from relaxed the crystal itself. Its time sums all of its runs on this crystal, with any search of magnetic orders. A method with structure_from starts from that ground state, whose runs its time leaves out, and so does one with relaxed_again_from, which then relaxes the crystal by its own method. Runs on elements and free atoms, which many crystals share, are mostly left out too. Machines differ, so like runs' times can differ severalfold. K-points are counted before symmetry."], "calculated": {"the local density approximation": [{"method": "LDA", "program": "our DFT code", "notes": ["Its PAW files were made for PBE, and in tests two programs' LDA formation energies typically differed by 0.01 eV per atom, and by 0.02 in oxides."], "values": {"formation energy": -0.853}, "volume_above_measured_percent": -4.5, "vCPU_hours": 0.63, "longest_run": "Our DFT code, LDA single point with band energies (24 atoms, 18 k-points, bands at 5 k-points): 88 s on 4 vCPUs (Intel Xeon)"}], "GGAs": [{"method": "AM05", "program": "VASP 6.6.1", "values": {"formation energy": -0.865}, "volume_above_measured_percent": 2.5}, {"method": "BLYP", "program": "our DFT code", "values": {"formation energy": -0.893}, "volume_above_measured_percent": 16.5, "vCPU_hours": 0.52, "longest_run": "Our DFT code, BLYP single point with band energies (24 atoms, 18 k-points, bands at 5 k-points): 1.7 min on 4 vCPUs (Intel Xeon)"}, {"method": "PBE", "program": "VASP 6.6.1", "values": {"formation energy": -0.876}, "volume_above_measured_percent": 7.3}, {"method": "PBE", "program": "our DFT code", "values": {"formation energy": -0.88}, "volume_above_measured_percent": 7.1, "vCPU_hours": 0.62, "longest_run": "Our DFT code, PBE single point with band energies (24 atoms, 18 k-points, bands at 5 k-points): 1.7 min on 4 vCPUs (Intel Xeon)"}, {"method": "PBEsol", "program": "our DFT code", "values": {"formation energy": -0.859}, "volume_above_measured_percent": -0.4, "vCPU_hours": 0.67, "longest_run": "Our DFT code, PBEsol single point with band energies (24 atoms, 18 k-points, bands at 13 k-points): 2.1 min on 4 vCPUs (Intel Xeon)"}, {"method": "PBEsol", "program": "VASP 6.6.1", "values": {"formation energy": -0.854}, "volume_above_measured_percent": -0.2}, {"method": "revPBE", "program": "our DFT code", "values": {"formation energy": -0.851}, "volume_above_measured_percent": 12.3, "vCPU_hours": 0.74, "longest_run": "Our DFT code, revPBE relaxation (24 atoms, 18 k-points, 8 steps): 82 s on 16 vCPUs (Intel Xeon)"}, {"method": "RPBE", "program": "our DFT code", "values": {"formation energy": -0.846}, "volume_above_measured_percent": 14.2, "vCPU_hours": 0.68, "longest_run": "Our DFT code, RPBE single point (24 atoms, 18 k-points, spin-polarised): 71 s on 4 vCPUs (Intel Xeon)"}], "GGAs with dispersion forces": [{"method": "BEEF-vdW", "program": "VASP 6.6.1", "values": {"formation energy": -0.893}, "volume_above_measured_percent": 9.1}, {"method": "optB86b-vdW", "program": "VASP 6.6.1", "values": {"formation energy": -0.871}, "volume_above_measured_percent": 1.8}, {"method": "optB88-vdW", "program": "VASP 6.6.1", "values": {"formation energy": -0.888}, "volume_above_measured_percent": 3.9}, {"method": "PBE+D3", "program": "our DFT code", "values": {"formation energy": -0.873}, "volume_above_measured_percent": 0.4, "vCPU_hours": 0.71, "longest_run": "Our DFT code, PBE+D3 single point with band energies (24 atoms, 18 k-points, bands at 13 k-points): 66 s on 4 vCPUs (Intel Xeon)"}, {"method": "rev-vdW-DF2", "program": "VASP 6.6.1", "values": {"formation energy": -0.866}, "volume_above_measured_percent": 2.3}, {"method": "revPBE+D3", "program": "our DFT code", "values": {"formation energy": -0.871}, "volume_above_measured_percent": -1.2, "vCPU_hours": 0.89, "longest_run": "Our DFT code, revPBE+D3 single point with band energies (24 atoms, 18 k-points, bands at 55 k-points): 1.8 min on 16 vCPUs (Intel Xeon)"}, {"method": "rVV10", "program": "VASP 6.6.1", "values": {"formation energy": -0.846}, "volume_above_measured_percent": 5.7}, {"method": "vdW-DF-cx", "program": "VASP 6.6.1", "values": {"formation energy": -0.861}, "volume_above_measured_percent": 0.0}, {"method": "vdW-DF2", "program": "VASP 6.6.1", "values": {"formation energy": -0.869}, "volume_above_measured_percent": 14.8}, {"method": "vdW-DF3-opt2", "program": "VASP 6.6.1", "values": {"formation energy": -0.86}, "volume_above_measured_percent": 1.3}], "meta-GGAs": [{"method": "LAK", "program": "VASP 6.6.1", "values": {"formation energy": -1.031}, "volume_above_measured_percent": 8.3}, {"method": "MS2", "program": "VASP 6.6.1", "values": {"formation energy": -0.917}, "volume_above_measured_percent": 2.9}, {"method": "revTPSS", "program": "VASP 6.6.1", "notes": ["In our tests this functional took one or more elements, which it isn't run on, to energies that seem too low by over 0.1 eV per atom. A compound could do the same."], "values": {"formation energy": -0.91}, "volume_above_measured_percent": 2.5}, {"method": "r²SCAN", "program": "our DFT code", "values": {"formation energy": -1.036, "cohesive energy": 3.63}, "volume_above_measured_percent": 3.5, "vCPU_hours": 0.92, "longest_run": "Our DFT code, r²SCAN single point with band energies (24 atoms, 18 k-points, bands at 5 k-points): 85 s on 4 vCPUs (Intel Xeon)"}, {"method": "r²SCAN", "program": "VASP 6.6.1", "values": {"formation energy": -1.032, "cohesive energy": 3.62}, "volume_above_measured_percent": 3.5}, {"method": "r²SCAN", "program": "ABINIT 10.8.3", "values": {"formation energy": -1.033}, "volume_above_measured_percent": 3.5}, {"method": "r²SCAN+D3", "program": "our DFT code", "values": {"formation energy": -1.037}, "volume_above_measured_percent": 0.8, "vCPU_hours": 0.66, "longest_run": "Our DFT code, r²SCAN+D3 single point (24 atoms, 64 k-points): 49 s on 16 vCPUs (Intel Xeon)"}, {"method": "r²SCAN+D4", "program": "our DFT code", "values": {"formation energy": -1.031}, "volume_above_measured_percent": 1.3, "vCPU_hours": 0.82, "longest_run": "Our DFT code, r²SCAN+D4 single point with band energies (24 atoms, 18 k-points, bands at 55 k-points): 64 s on 16 vCPUs (AMD EPYC)"}, {"method": "r²SCAN+rVV10", "program": "our DFT code", "values": {"formation energy": -1.03, "cohesive energy": 3.8}, "volume_above_measured_percent": 0.7, "vCPU_hours": 0.71, "longest_run": "Our DFT code, r²SCAN+rVV10 single point with band energies (24 atoms, 18 k-points, bands at 55 k-points): 49 s on 16 vCPUs (AMD EPYC)"}, {"method": "r²SCAN-L", "program": "VASP 6.6.1", "notes": ["In our tests this functional took one or more elements, which it isn't run on, to energies that seem too low by over 0.1 eV per atom. A compound could do the same."], "values": {"formation energy": -0.98}, "volume_above_measured_percent": 4.2}, {"method": "SCAN", "program": "VASP 6.6.1", "values": {"formation energy": -0.967}, "volume_above_measured_percent": 2.9}], "hybrid functionals": [{"method": "B3LYP", "program": "our DFT code", "values": {"formation energy": -1.032}, "volume_above_measured_percent": 11.9, "vCPU_hours": 2.6, "longest_run": "Our DFT code, B3LYP relaxation (24 atoms, 8 k-points, 8 steps): 3.3 min on 16 vCPUs (Intel Xeon)"}, {"method": "HSE06", "program": "our DFT code", "values": {"formation energy": -1.018}, "volume_above_measured_percent": 4.7, "vCPU_hours": 2.2, "longest_run": "Our DFT code, HSE06 relaxation (24 atoms, 8 k-points, 6 steps): 96 s on 16 vCPUs (AMD EPYC)"}, {"method": "HSE06", "program": "VASP 6.6.1", "values": {"formation energy": -1.021}, "volume_above_measured_percent": 4.2}, {"method": "HSE06+D3", "program": "our DFT code", "values": {"formation energy": -1.035}, "volume_above_measured_percent": -2.9, "vCPU_hours": 2.4, "longest_run": "Our DFT code, HSE06+D3 relaxation (24 atoms, 8 k-points, 6 steps): 2.3 min on 16 vCPUs (AMD EPYC)"}, {"method": "HSEsol", "program": "our DFT code", "values": {"formation energy": -1.021}, "volume_above_measured_percent": -0.2, "vCPU_hours": 12, "longest_run": "Our DFT code, HSEsol relaxation (24 atoms, 8 k-points, 5 steps): 34 min on 16 vCPUs (Intel Xeon)"}, {"method": "PBE0", "program": "our DFT code", "values": {"formation energy": -1.033}, "volume_above_measured_percent": 4.4, "vCPU_hours": 2.5, "longest_run": "Our DFT code, PBE0 relaxation (24 atoms, 8 k-points, 6 steps): 3.0 min on 16 vCPUs (AMD EPYC)"}, {"method": "r²SCAN0", "program": "our DFT code", "values": {"formation energy": -1.13}, "volume_above_measured_percent": 2.5, "vCPU_hours": 2.7, "longest_run": "Our DFT code, r²SCAN0 relaxation (24 atoms, 8 k-points, 7 steps): 3.1 min on 16 vCPUs (AMD EPYC)"}, {"method": "r²SCANh", "program": "our DFT code", "values": {"formation energy": -1.076}, "volume_above_measured_percent": 3.1, "vCPU_hours": 2.6, "longest_run": "Our DFT code, r²SCAN single point with band energies (24 atoms, 18 k-points, bands at 66 k-points): 3.1 min on 16 vCPUs (Intel Xeon)"}]}, "without_a_value": [{"methods": ["OFR2 in VASP"], "why": "Our set-up doesn't run it."}]}